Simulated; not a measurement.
{"formula": "Sc6PdCu2", "space_group": "Immm", "property": "Bader charges", "method": {"name": "r²SCAN, with Bader's analysis of the density", "program": "our DFT code", "known_error": "In our tests on over 100 crystals, our DFT code's and VASP's mean charges of an element differed by 0.01 e in the median, and by about 0.3 e at most, in perchlorates, where our DFT code's match a calculation with all the electrons."}, "notes": ["Sites are numbered by element in the order of the structure's list, and are given only where an element's atoms differ by 0.05 e or more.", "A Bader charge is not an oxidation state: in a salt it's usually smaller, and in an alloy it also counts how the atoms share the space.", "Our own script averages the atoms' charges, and gives any maximum of the density on a bond between two like atoms of a non-metal or metalloid to those atoms.", "Electrons between the atoms, as in an electride, count as an atom's unless the density has a maximum there."], "caution": "The crystal's structure or ground state is in some doubt; see the notes after the results.", "values": {"mean_charges_e": {"Sc": 1.11, "Pd": -2.92, "Cu": -1.88}, "charges_of_unlike_sites_e": {"Sc1": 1.24, "Sc2": 1.25, "Sc3": 0.84, "Pd1": -2.71, "Pd2": -3.12, "Cu1": -1.81, "Cu2": -1.95}, "mean_basin_volumes_Å3": {"Sc": 15.3, "Pd": 36.9, "Cu": 24.9}}, "structure": {"cell": {"a": 8.8, "b": 8.899, "c": 9.128}, "sites": [["Sc", "8l", 0, 0.3254, 0.284], ["Sc", "8m", 0.1806, 0, 0.2676], ["Sc", "8n", 0.1971, 0.2491, 0], ["Pd", "2a", 0, 0, 0], ["Pd", "2d", 0.5, 0, 0.5], ["Cu", "4e", 0.3598, 0, 0], ["Cu", "4h", 0, 0.129, 0.5]], "relaxed_in": "r²SCAN", "starting_structure": "a calculated one from the Alexandria database"}, "ground_state": {"method": "r²SCAN", "program": "our DFT code", "energy_above_hull_meV_per_atom": 49, "magnetic_order": "ferromagnetic", "kind_of_order_is_decided_in_this_method": false}, "notes_on_the_results": {"notes": ["The remaining notes are on the crystal's structure and ground state.", "The magnetic order is undecided, since the lowest states are too close to rank with confidence. DFT often gives a metal weak moments that the real one lacks, so this one's may not be real."]}, "run_times": {"this_property": ["Our DFT code, r²SCAN single point with Bader charges (18 atoms, 256 k-points, spin-polarised): 3.1 min on 16 vCPUs (Intel Xeon)."]}}